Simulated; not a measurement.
{"formula": "Sc5TaCo6", "space_group": "Immm", "property": "Bader charges", "method": {"name": "r²SCAN, with Bader's analysis of the density", "program": "our DFT code", "known_error": "In our tests on over 100 crystals, our DFT code's and VASP's mean charges of an element differed by 0.01 e in the median, and by about 0.3 e at most, in perchlorates, where our DFT code's match a calculation with all the electrons."}, "notes": ["Sites are numbered by element in the order of the structure's list, and are given only where an element's atoms differ by 0.05 e or more.", "A Bader charge is not an oxidation state: in a salt it's usually smaller, and in an alloy it also counts how the atoms share the space.", "Our own script averages the atoms' charges, and gives any maximum of the density on a bond between two like atoms of a non-metal or metalloid to those atoms.", "Electrons between the atoms, as in an electride, count as an atom's unless the density has a maximum there.", "The values leave out spin–orbit coupling.", "The remaining notes are on the crystal's structure and ground state.", "r²SCAN can give a metal moments that are too large, or that the real one lacks, and can choose the wrong order."], "structure": {"cell": {"a": 4.412, "b": 6.252, "c": 13.26}, "sites": [["Sc", "2a", 0, 0, 0], ["Sc", "4i", 0, 0, 0.3312], ["Sc", "4j", 0.5, 0, 0.166], ["Ta", "2d", 0.5, 0, 0.5], ["Co", "4h", 0, 0.2322, 0.5], ["Co", "8l", 0, 0.2587, 0.1604]], "relaxed_in": "r²SCAN", "starting_structure": "a calculated one from the Alexandria database"}, "values": {"mean_charges_e": {"Sc": 1.45, "Ta": 0.81, "Co": -1.34}, "charges_of_unlike_sites_e": {"Co1": -1.24, "Co2": -1.39}, "mean_basin_volumes_Å3": {"Sc": 10.6, "Ta": 15.8, "Co": 19.0}}, "ground_state": {"method": "r²SCAN", "program": "our DFT code", "energy_above_hull_meV_per_atom": 0, "magnetic_order": "ferromagnetic"}, "run_times": {"this_property": ["Our DFT code, r²SCAN single point with Bader charges (12 atoms, 480 k-points, spin-polarised): 64 s on 16 vCPUs (AMD EPYC)."]}}